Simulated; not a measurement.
{"formula": "Tl3CeY2Se6", "space_group": "C2/m", "property": "Bader charges", "method": {"name": "r²SCAN+rVV10, with Bader's analysis of the density", "program": "our DFT code", "known_error": "In our tests on over 100 crystals, our DFT code's and VASP's mean charges of an element differed by 0.01 e in the median, and by about 0.3 e at most, in perchlorates, where our DFT code's match a calculation with all the electrons."}, "notes": ["A Bader charge is not an oxidation state: in a salt it's usually smaller, and in an alloy it also counts how the atoms share the space.", "Our own script averages the atoms' charges, and gives any maximum of the density on a bond between two like atoms of a non-metal or metalloid to those atoms.", "The values leave out spin–orbit coupling.", "The remaining notes are on the crystal's structure and ground state.", "r²SCAN leaves the 4f electron of trivalent Ce at the Fermi level, which can make an insulator a metal. A partly filled 4f shell has several states in r²SCAN, and a calculation can end in one that is up to 0.1 eV per atom above the lowest.", "The ground state leaves out spin–orbit coupling, which may narrow or close its gap.", "r²SCAN+rVV10 can choose the wrong magnetic order, or give one to a crystal that really has none."], "caution": "Some of these results are doubtful; see the notes after them.", "structure": {"cell": {"a": 7.287, "b": 12.615, "c": 8.042, "beta": 107.57}, "sites": [["Tl", "2a", 0, 0, 0], ["Tl", "4g", 0, 0.3355, 0], ["Ce", "2d", 0, 0.5, 0.5], ["Y", "4h", 0, 0.1668, 0.5], ["Se", "4i", 0.226, 0, 0.7067], ["Se", "8j", 0.2413, 0.3285, 0.7093]], "relaxed_in": "r²SCAN+rVV10", "starting_structure": "a calculated one from the Alexandria database"}, "values": {"mean_charges_e": null}, "ground_state": {"method": "r²SCAN+rVV10", "program": "our DFT code", "energy_above_hull_meV_per_atom": 3, "magnetic_order": "ferromagnetic", "kind_of_order_is_decided_in_this_method": false}, "notes_on_the_results": {"notes": ["A run for this analysis departs from the ground state's: a moment differs by 2.03 μB. So one of the two isn't converged, or they are in different states. For that reason its figures, which follow, don't count as the crystal's values.", "Bader charges, in e, as each element's mean: Tl +0.57, Ce +1.79, Y +1.95 and Se −1.23.", "The atoms' regions have mean volumes, in Å³, of: Tl 30.9, Ce 21.1, Y 15.4 and Se 34.6.", "The remaining notes are on the crystal's structure and ground state.", "The magnetic order is undecided, since the states that were compared may fill their orbitals differently.", "Beside the open 4f shell of trivalent Ce, the gap in r²SCAN+rVV10 usually opens at the 4f levels, and one of this size was typically a third of HSE06's in our tests."]}, "run_times": {"this_property": ["Our DFT code, r²SCAN+rVV10 single point with Bader charges (12 atoms, 5×5×5 k-mesh, spin-polarised): 93 s on 16 vCPUs (Intel Xeon)."]}}